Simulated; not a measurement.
{"formula": "K2PdH4", "space_group": "I4/mmm", "property": "phonon spectrum", "method": {"name": "harmonic phonons by finite displacements in r²SCAN", "program": "The DFT code for the forces and phonopy 4.13 for the interpolation, with our own scripts for the force constants and sums", "known_error": "In our tests of r²SCAN on insulators without moments, the highest optical frequency at Γ, without any longitudinal shift, was typically 1.3% from the measured one (91 crystals) and the entropy at 298 K 1.2% (62), with nine in ten within about 6 and 4%, but one soft polar mode was 30% too low."}, "notes": ["The force constants are from frozen waves at 10 distinct wavevectors, on a superlattice that is at least 15 Å across.", "The LO–TO splitting is from Born charges and ε∞ found by perturbation theory with r²SCAN.", "The sums over the modes are given whether or not the crystal survives to each temperature, and leave out anharmonicity and thermal expansion.", "An instability between the calculated wavevectors could be missed, as could a weak one to a uniform strain.", "The Debye temperature is that of a Debye spectrum with the same mean frequency, and can lie far from the usual one, which rests on the sound waves.", "The dispersion's lines are in the reciprocal axes of the conventional cell, and run from Γ up to the wave that doubles the primitive cell. A point with * is interpolated, which is least sure for the lowest branches, and can make a real mode imaginary. At ζ = 0 the longitudinal modes have their shift for that direction.", "Wavevectors q are in the reciprocal axes of the conventional cell.", "The remaining notes are on the crystal's structure and ground state.", "The gap in r²SCAN is typically 20 to 30% too narrow, by our tests."], "values": {"has_imaginary_modes": false, "highest_frequency_cm-1": 1882, "optical_frequencies_at_gamma_cm-1": [96, 96, 112, 112, 127, 134, 426, 426, 432, 806, 811, 830, 830, 830, 1530, 1530, 1859, 1876], "frequencies_at_zone_boundary_cm-1": {"q = (1/2, 0, 1/2)": [47, 51, 93, 98, 104, 111, 112, 125, 130, 408, 438, 443, 813, 814, 826, 832, 833, 1502, 1578, 1863, 1877], "q = (0, 0, 1)": [68, 68, 82, 82, 100, 106, 119, 119, 163, 393, 393, 434, 816, 830, 833, 833, 836, 1529, 1529, 1858, 1882], "q = (1/2, 1/2, 0)": [69, 73, 73, 76, 81, 95, 124, 140, 142, 393, 442, 459, 809, 816, 825, 826, 829, 1529, 1546, 1869, 1877]}, "dispersion_cm-1": {"(ζ, 0, 0)": {"ζ = 0": [0, 0, 0, 96, 96, 112, 127, 134, 155, 426, 426, 432, 806, 811, 830, 830, 832, 1530, 1606, 1859, 1876], "ζ = 1/4*": [26, 28, 44, 95, 96, 114, 125, 133, 151, 420, 430, 434, 808, 812, 828, 830, 832, 1523, 1603, 1858, 1876], "ζ = 1/2": [49, 53, 80, 90, 94, 113, 117, 121, 150, 407, 428, 438, 813, 815, 826, 831, 833, 1503, 1589, 1863, 1877], "ζ = 3/4*": [64, 77, 81, 84, 95, 108, 116, 117, 156, 397, 408, 436, 815, 825, 829, 832, 835, 1514, 1555, 1861, 1880], "ζ = 1": [68, 68, 82, 82, 100, 106, 119, 119, 163, 393, 393, 434, 816, 830, 833, 833, 836, 1529, 1529, 1858, 1882]}, "(ζ, ζ, 0)": {"ζ = 0": [0, 0, 0, 96, 96, 112, 127, 134, 155, 426, 426, 432, 806, 811, 830, 830, 832, 1530, 1606, 1859, 1876], "ζ = 1/8*": [18, 19, 33, 95, 96, 109, 126, 135, 154, 421, 431, 433, 807, 812, 829, 830, 831, 1530, 1599, 1861, 1876], "ζ = 1/4": [36, 38, 62, 91, 94, 102, 124, 137, 151, 410, 437, 442, 808, 813, 828, 830, 830, 1530, 1580, 1864, 1876], "ζ = 3/8*": [54, 57, 84, 85, 86, 90, 124, 139, 145, 398, 441, 454, 809, 815, 826, 827, 829, 1529, 1557, 1868, 1877], "ζ = 1/2": [69, 73, 73, 76, 81, 95, 124, 140, 142, 393, 442, 459, 809, 816, 825, 826, 829, 1529, 1546, 1869, 1877]}, "(0, 0, ζ)": {"ζ = 0": [0, 0, 0, 96, 96, 112, 112, 134, 165, 426, 426, 432, 811, 830, 830, 830, 830, 1530, 1530, 1859, 1876], "ζ = 1/4*": [19, 19, 40, 99, 99, 111, 111, 129, 165, 421, 421, 432, 812, 830, 831, 831, 831, 1530, 1530, 1859, 1877], "ζ = 1/2": [39, 39, 74, 99, 99, 111, 111, 119, 165, 410, 410, 433, 813, 830, 832, 832, 833, 1530, 1530, 1859, 1879], "ζ = 3/4*": [57, 57, 90, 90, 97, 106, 117, 117, 164, 398, 398, 433, 815, 830, 832, 832, 835, 1529, 1529, 1858, 1881], "ζ = 1": [68, 68, 82, 82, 100, 106, 119, 119, 163, 393, 393, 434, 816, 830, 833, 833, 836, 1529, 1529, 1858, 1882]}}, "density_of_states": {"bin_width_cm-1": 100, "percent_of_modes": [24, 19, 0, 1, 13, 0, 0, 0, 24, 0, 0, 0, 0, 0, 0, 9, 0, 0, 10]}, "mean_frequency_cm-1": 623, "mean_frequency_by_element_cm-1": {"K": 106, "Pd": 110, "H": 1010}, "debye_temperature_of_the_mean_frequency_K": 1196, "widest_gap_cm-1": 666, "branch_groups": [{"branches": 9, "range_cm-1": [0, 165], "kinetic_energy_percent": {"K": 66, "Pd": 32}}, {"branches": 3, "range_cm-1": [393, 459], "kinetic_energy_percent": {"H": 99}}, {"branches": 5, "range_cm-1": [806, 836], "kinetic_energy_percent": {"H": 99}}, {"branches": 2, "range_cm-1": [1502, 1606], "kinetic_energy_percent": {"H": 98}}, {"branches": 1, "range_cm-1": [1858, 1869], "kinetic_energy_percent": {"H": 100}}, {"branches": 1, "range_cm-1": [1876, 1882], "kinetic_energy_percent": {"H": 100}}], "zero_point_energy_meV_per_atom": 115.9, "vibrational_free_energy_meV_per_atom": {"50 K": 115, "100 K": 112, "200 K": 99, "298 K": 79, "600 K": -9, "1000 K": -174}, "vibrational_entropy_J_per_K_mol_atoms": {"50 K": 3.5, "100 K": 8.8, "200 K": 16.4, "298 K": 21.8, "600 K": 33.9, "1000 K": 44.7}, "isochoric_heat_capacity_J_per_K_mol_atoms": {"50 K": 5.9, "100 K": 9.3, "200 K": 12.5, "298 K": 14.9, "600 K": 19.6, "1000 K": 22.4}, "isochoric_specific_heat_at_298_K_J_per_g_K": 0.555, "mean_on_site_force_constant_N_per_m": {"K": 30, "Pd": 299, "H": 77}, "rms_displacement_along_one_axis_at_298_K_Å": {"K": 0.165, "Pd": 0.137, "H": 0.208}, "rms_displacement_along_one_axis_at_0_K_Å": {"K": 0.068, "Pd": 0.048, "H": 0.154}, "rms_displacement_by_axis_at_298_K_Å": {"K": {"c": 0.154, "perpendicular to c": 0.17}, "Pd": {"c": 0.131, "perpendicular to c": 0.14}, "H": {"c": 0.238, "perpendicular to c": 0.192}}}, "structure": {"cell": {"a": 5.833, "c": 7.614}, "sites": [["K", "4d", 0, 0.5, 0.25], ["Pd", "2a", 0, 0, 0], ["H", "8h", 0.1996, 0.1996, 0]], "relaxed_in": "r²SCAN", "starting_structure": "a calculated one from the Materials Project"}, "ground_state": {"method": "r²SCAN", "program": "dft", "energy_above_hull_meV_per_atom": 0, "magnetic_order": "none"}, "notes_on_the_results": {"notes": ["The optical frequencies at Γ are without the shift of the longitudinal modes, which takes none above the highest.", "The zone's boundary is listed only where a wave doubles the cell. The softest mode there has 70% of its kinetic energy on Pd and 28% on K, and moves the atoms mostly perpendicular to c."]}, "run_times": {"this_property": ["r²SCAN single point, 20 runs: from 7 s (7 atoms, 128 k-points) to 30 s (14 atoms, 64 k-points) on 4 vCPUs (AMD EPYC), summing to 6.5 min.", "r²SCAN single point, 22 runs (28 atoms, 32 k-points): 8 to 16 s each on 16 vCPUs (AMD EPYC), summing to 4.8 min.", "r²SCAN DFPT permittivity and Born charges with their ground state (7 atoms, 75 k-points, further k-points of its own for the field's response): 17 s on 4 vCPUs (AMD EPYC).", "phonopy, phonon spectrum and thermal properties from given force constants (7 atoms): 2 s on 4 vCPUs (Intel Xeon).", "phonopy, phonon density of states from given force constants (7 atoms): 2 s on 4 vCPUs (Intel Xeon).", "phonopy, phonon dispersion from given force constants (7 atoms): 1 s on 4 vCPUs (Intel Xeon).", "Together these used 1.7 vCPU-hours."]}}